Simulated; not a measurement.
{"formula": "AlAsS4", "space_group": "I222", "property": "piezoelectric response", "method": {"name": "r²SCAN+rVV10, from the Berry phases and stresses of strained cells, the Born charges and the vibrations at Γ, at 0 K, with the response to a field in r²SCAN", "program": "dft", "known_error": "In our tests of r²SCAN on three crystals like wurtzite, d₃₃ was 2 to 20% from the measured one, and a soft crystal's coefficients, or those whose electrons' and atoms' parts largely cancel, can be much further off."}, "notes": ["The coefficients are the independent ones of one domain, in Voigt's notation, with x along a and y in the plane of a and b. e is for a held strain, and d for a free crystal. Both change sign in the inverted crystal.", "The remaining notes are on the crystal's structure and ground state.", "The gap in r²SCAN+rVV10 is typically 20 to 30% too narrow, by our tests."], "caution": "Some of these results are doubtful; see the notes after them.", "values": {"largest_longitudinal_e_C_per_m2": 0.05, "largest_longitudinal_d_pC_per_N": null, "largest_shear_d_pC_per_N": null, "size_of_hydrostatic_d_pC_per_N": 0.0, "largest_longitudinal_g_mV_m_per_N": null, "largest_thickness_coupling_k2_percent": 0.3, "largest_shear_thickness_coupling_k2_percent": null, "largest_clamped_film_e31f_C_per_m2": 0.18, "largest_harvesting_figure_GPa": 0.84, "e_C_per_m2": {"e14": -0.02, "e25": -0.06, "e36": -0.04}, "d_pC_per_N": null, "elastic_constants_GPa": {"C11": 126, "C12": 0.1, "C13": 7.3, "C22": 12.5, "C23": 10.7, "C33": 14.3, "C44": 9.8, "C55": 5.9, "C66": 0.8}}, "structure": {"cell": {"a": 5.825, "b": 5.914, "c": 8.911}, "sites": [["Al", "2a", 0, 0, 0], ["As", "2b", 0.5, 0, 0], ["S", "8k", 0.2383, 0.2923, 0.3714]], "relaxed_in": "r²SCAN+rVV10", "starting_structure": "a guess, made by putting other elements into another crystal's structure, and relaxing or resizing it with learned potentials"}, "ground_state": {"method": "r²SCAN+rVV10", "program": "dft", "energy_above_hull_meV_per_atom": 101, "magnetic_order": "none"}, "notes_on_the_results": {"notes": ["Strain coefficients, for a free crystal, as calculated but too unsure to count: d₁₄ = −2.0, d₂₅ = −10.5 and d₃₆ = −56.3 pC/N.", "The longitudinal e is largest in size along (x, y, z) = (0.58, 0.58, 0.58), at −0.05 C/m². Of that, −0.07 comes from the electrons with the atoms held, and +0.02 from the atoms' shifts.", "A plate's most nearly longitudinal thickness vibration has a coupling k² of up to 0.3%, with the plate's normal along (x, y, z) = (0.37, 0.72, 0.59). Along it, the static permittivity with the cell held is 4.8, and the stiffness against stretching is 20 GPa. A shear thickness vibration's k² is too unsure to count as a result, since a small error in the forces would change it by more than a quarter.", "In a film that its substrate holds in the plane, the transverse coefficient e₃₁,f, which is the charge on its faces for a stretch in the plane, is up to 0.18 C/m² in size, with the film's normal along (x, y, z) = (0.13, 0.86, 0.49). With that normal, e₃₁,f is +0.18 C/m² for a stretch along (x, y, z) = (0.99, −0.08, −0.13), against +0.01 for one across that. Of the +0.18, +0.26 comes from the electrons with the atoms held, and −0.08 from the atoms' shifts, to which the vibration at 131 cm⁻¹ (49% S, 37% Al and 14% As, by kinetic energy) gives −0.07. The harvesting figure e₃₁,f²/ε is up to 0.84 GPa, with the normal along (x, y, z) = (0.13, 0.87, 0.48), where the film's relative permittivity is 4.3.", "The strain coefficients d are too unsure to count one by one, since together they would change by more than a quarter with C₁₁, C₂₂, … C₆₆ each 1 GPa stiffer and the vibrations stiffer by their likely error. Most of that change comes from the elastic constants. So stiffened, the largest longitudinal d would be 6.1 pC/N, a plate's largest voltage coefficient g would be 125 mV m/N and the largest shear coefficient would be 21.1 pC/N. The crystal isn't polar, so an equal pressure on all sides gives no polarisation.", "No total e here reaches 0.1 C/m², and two programs' values can differ by 0.02 C/m², so e and the figures that follow from it are rough.", "Those oversensitive figures came out as follows: the shear k² 2.6%, the largest longitudinal d 13.2 pC/N, a plate's largest g 269.9 mV m/N and the largest shear coefficient 56.3 pC/N.", "The stiffness against its softest strain is too small, or too uncertain, to tell whether the structure is mechanically stable.", "The remaining notes are on the crystal's structure and ground state.", "Another structure of this formula, one built by analogy with a form of AlPS₄, in space group P-42c, lies 14 meV per atom below the crystal."]}, "run_times": {"this_property": ["r²SCAN+rVV10 finite-difference Γ-point phonons with their ground state (6 atoms, 5×5×5 k-mesh): 52 s on 16 vCPUs (Intel Xeon).", "r²SCAN DFPT permittivity and Born charges with their ground state (6 atoms, 5×5×5 k-mesh, further k-points of its own for the field's response): 11 s on 16 vCPUs (Intel Xeon).", "r²SCAN+rVV10 single point with Berry-phase polarisation, 7 runs (6 atoms, 5×5×5 k-mesh): 13 to 17 s each on 4 vCPUs (Intel Xeon), summing to 1.7 min.", "Together these used 24 vCPU-minutes."]}}